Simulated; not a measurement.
{"formula": "V", "space_group": "Pm-3n", "property": "relaxed structure and formation energy", "method": {"name": "r²SCAN", "program": "dft", "known_error": "On elements in our tests, it missed measured volumes by 1.5% on average. Its competing phases and elements may have used one too. Put on one zero, their energies agreed within 0.13 meV per atom in nine of ten, but about one magnetic run in fifty ended in another state."}, "notes": ["A learned potential took the relaxation's first steps, and DFT finished it. No distortion of lower symmetry was looked for, except any that an order of spins or orbitals brings, so the crystal may be unstable against one.", "The hull is built from a list of measured and predicted phases of these elements, in the same method. Most of those were relaxed by a learned potential and then loosely by DFT, which in a few left the potential's cell as it was.", "In our tests the cohesive energies of 22 transition metals missed by 0.4 eV per atom on average, and a compound carries its elements' errors in proportion.", "The states at the Fermi level are averaged over about 0.1 eV.", "A label such as V1 counts that element's sites, in the structure's order.", "The formation energy is relative to bcc V."], "caution": "Some of these results are doubtful; see the notes after them.", "values": {"formation_energy_eV_per_atom": 0.04, "energy_above_hull_meV_per_atom": 41, "cohesive_energy_eV_per_atom": 4.63, "band_gap_eV": 0.0, "states_at_fermi_level_per_eV_per_atom": 0.75, "unenhanced_sommerfeld_coefficient_mJ_per_K2_per_mol_of_atoms": 1.78, "density_g_per_cm3": 6.26, "volume_Å3_per_atom": 13.52, "magnetic_order": "antiferromagnetic", "kind_of_order_is_decided_in_this_method": true, "net_moment_μB_per_formula_unit": 0.0, "dimensions_of_bonding": 3, "is_polar": false, "nearest_neighbours_Å": {"V–V": 2.38}, "neighbours": {"V1": "12 V at 2.66 Å [icosahedron]", "V2": "14 V (2 at 2.38, 4 at 2.66 and 8 at 2.92 Å)"}}, "measured": ["Measured on V (bcc, Im-3m): Sommerfeld coefficient 9.9 mJ/(K²·mol of atoms).", "Measured on V (Im-3m): Sommerfeld coefficient 9.82 mJ/(K²·mol of atoms).", "Measured on V (Im-3m): band gap 0 eV (a metal, no gap).", "Measured on V (phase not stated): band gap 0 eV (metallic, no gap).", "Measured on V (Im-3m): cohesive energy 5.31 eV per atom (tabulated as surface binding energy, taken equal to cohesive energy).", "Measured on V (Im-3m): cohesive energy 5.34 eV per atom (with the zero-point energy taken out).", "Measured on V (Im-3m): cohesive energy 502 kJ/mol (heat of atomization).", "Measured on V (bcc, Im-3m): density 6110 kg/m³ (292 K).", "Measured on V (bc cubic, Im-3m): density 6 g/cm³ (293 K).", "Measured on V (bcc, Im-3m): density 6.02 g/cm³.", "Measured on V (Im-3m): volume 13.85 Å³/atom (300 K, diffraction).", "Measured on V (Im-3m): volume 13.83 Å³/atom (diffraction).", "Measured on V (Im-3m): volume 13.94 Å³/atom (diffraction)."], "structure": {"cell": {"a": 4.764}, "sites": [["V", "2a", 0, 0, 0], ["V", "6c", 0.25, 0, 0.5]], "relaxed_in": "r²SCAN", "before_relaxation": {"source": "a calculated one from the Alexandria database", "space_group": "Pm-3n", "cell": {"a": 4.789}, "sites": [["V", "2a", 0, 0, 0], ["V", "6c", 0.25, 0, 0.5]]}}, "notes_on_the_results": {"notes": ["The crystal lies 41 meV per atom above another structure of this formula, a measured one (COD 4302557) in space group Im-3m. That structure has a formation energy of 0.000 eV per atom and 13.2 Å³ per atom, and is listed with 1 atom in its primitive cell. On its own mesh of k-points, that structure's gap is zero in r²SCAN.", "DFT often gives a metal weak moments that the real one lacks, so this one's may not be real."]}, "run_times": {"relaxation_and_ground_state": ["The learned potential PET-OMat, first guess at the structure, which DFT may not use (8 atoms): 9 s on 4 vCPUs (AMD EPYC).", "r²SCAN single point, 10 runs: from 5 s (8 atoms, 432 k-points, light settings) to 23 s (16 atoms, 6×6×6 k-mesh, spin-polarised, light settings) on 4 vCPUs (AMD EPYC), summing to 2.0 min.", "r²SCAN single point (8 atoms, 500 k-points, spin-polarised, light settings): 13 s on 16 vCPUs (AMD EPYC).", "r²SCAN relaxation, 2 runs (8 atoms, 500 k-points): 7 s (2 steps) and 11 s (5 steps) on 4 vCPUs (AMD EPYC).", "r²SCAN single point with band energies (8 atoms, 864 k-points, bands at 125 k-points, spin-polarised): 13 s on 16 vCPUs (AMD EPYC).", "Together these used 17 vCPU-minutes."]}}